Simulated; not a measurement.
{"formula": "Y2AgO4", "space_group": "I4/mmm", "property": "relaxed structure and formation energy", "method": {"name": "r²SCAN", "program": "our DFT code", "known_error": "On oxides and halides in our tests, it missed measured formation enthalpies by 0.07 eV per atom and volumes by 1% on average. Its competing phases and elements may have used one too. Put on one zero, their energies agreed within 0.13 meV per atom in nine of ten, but about one magnetic run in fifty ended in another state."}, "notes": ["The hull is built from a list of measured and predicted phases of these elements, in the same method. Most of those were relaxed by a learned potential and then loosely by DFT, which in a few left the potential's cell as it was.", "In our tests the cohesive energies of 22 transition metals missed by 0.4 eV per atom on average, and a compound carries its elements' errors in proportion.", "The states at the Fermi level are averaged over about 0.1 eV.", "A label such as O1 counts that element's sites, in the structure's order.", "The formation energy is relative to fcc Ag, hcp Y (ferromagnetic in r²SCAN, unlike the real metal; the moments lower it by about 40 meV per atom) and O₂ molecules.", "Our list of phases has no other structure of this formula, so none was compared."], "caution": "Some of these results are doubtful; see the notes after them.", "structure": {"cell": {"a": 4.021, "c": 11.5}, "sites": [["Y", "4e", 0, 0, 0.345], ["Ag", "2a", 0, 0, 0], ["O", "4c", 0, 0.5, 0], ["O", "4d", 0, 0.5, 0.25]], "relaxed_in": "r²SCAN", "before_relaxation": {"source": "a guess, made by putting other elements into a known structure and scaling its cell", "space_group": "I4/mmm", "cell": {"a": 3.89, "c": 12.277}, "sites": [["Y", "4e", 0, 0, 0.3516], ["Ag", "2a", 0, 0, 0], ["O", "4c", 0, 0.5, 0], ["O", "4d", 0, 0.5, 0.25]]}}, "values": {"formation_energy_eV_per_atom": -2.699, "energy_above_hull_meV_per_atom": 121, "cohesive_energy_eV_per_atom": 5.91, "band_gap_eV": 0.0, "states_at_fermi_level_per_eV_per_atom": 0.07, "unenhanced_sommerfeld_coefficient_mJ_per_K2_per_mol_of_atoms": 0.17, "density_g_per_cm3": 6.25, "volume_Å3_per_atom": 13.28, "magnetic_order": "none", "dimensions_of_bonding": 3, "is_polar": false, "nearest_neighbours_Å": {"Ag–O": 2.01, "Y–O": 2.29}, "neighbours": {"Y": "8 O (4 at 2.29 and 4 at 2.69 Å) [YO₈ cube]", "Ag": "4 O at 2.01 Å [AgO₄ square]", "O1": "2 Ag at 2.01 Å (180° apart) and 4 Y at 2.69 Å", "O2": "4 Y at 2.29 Å"}, "shortest_distances_of_other_pairs_Å": {"Y–Ag": 3.36, "Y–Y": 3.56}, "lowest_mixture_of_other_formulas": [{"formula": "Y3AgO6", "space_group": "P-1", "share_of_atoms": 0.714, "formation_energy_eV_per_atom": -2.956, "structure_is_by_analogy": true}, {"formula": "YAgO2", "space_group": "P6_3/mmc", "share_of_atoms": 0.286, "formation_energy_eV_per_atom": -2.481, "structure_is_from": "the Materials Project"}], "energy_above_that_mixture_meV_per_atom": 121}, "repeats": [{"of": "relaxation and ground state", "report": ["VASP relaxed Y₂AgO₄ again in r²SCAN, from our DFT code's structure but with its own starting spins, with VASP's own PAW files and energies of the elements. Our DFT code's values are in brackets.", "It has space group I4/mmm, with a = 4.022 Å (4.021 Å), c = 11.504 Å (11.500 Å).", "Formation energy: −2.703 eV per atom (−2.699).", "Volume: 13.29 Å³ per atom (13.28).", "Gap: 0.00 eV (0.00)."], "run_times": {"this_calculation": ["The learned potential PET-OMat, finite-difference Hessian to precondition DFT's relaxation (7 atoms): 7 s on 4 vCPUs (Intel Xeon)."]}}], "notes_on_the_results": {"notes": ["DFT reaches this structure both by itself and after a learned potential has taken the relaxation's first steps. No distortion of lower symmetry was looked for, except any that an order of spins or orbitals brings, so the crystal may be unstable against one.", "No lower state came from starting with parallel or opposed spins. The relaxation ended with a net 0.10 μB in its cell of 7 atoms, which counts as only a trace, so the final run had no spin.", "By the formula's charges, there are holes on its Ag or its anions, which r²SCAN may spread too far. So the real crystal may have moments or a gap, as most other salts with such holes do in our calculations."]}, "run_times": {"relaxation_and_ground_state": ["The learned potential PET-MAD, first guess at the structure, which DFT may not use (7 atoms): 13 s on 4 vCPUs (AMD EPYC).", "Our DFT code, r²SCAN single point, 9 runs: from 6 s (7 atoms, 288 k-points, light settings) to 20 s (14 atoms, 128 k-points, spin-polarised, light settings) on 4 vCPUs (AMD EPYC), summing to 95 s.", "Our DFT code, r²SCAN single point (14 atoms, 144 k-points, spin-polarised, light settings): 9 s on 16 vCPUs (AMD EPYC).", "Our DFT code, r²SCAN relaxation (7 atoms, 400 k-points, spin-polarised, 6 steps): 11 s on 16 vCPUs (AMD EPYC).", "Our DFT code, r²SCAN relaxation, 3 runs (7 atoms, 147 k-points): from 8 s (2 steps) to 16 s (spin-polarised, 6 steps) on 4 vCPUs (AMD EPYC), summing to 38 s.", "Our DFT code, r²SCAN single point with band energies (7 atoms, 512 k-points, bands at 187 k-points): 18 s on 4 vCPUs (AMD EPYC).", "Together these used 16 vCPU-minutes."]}}